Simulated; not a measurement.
{"material": "Pm-3m SrTiO₃(110), distorted by relaxation, on P-6m2 WC(10-11)", "what": "A dielectric film's permittivity, and the inverse capacitance of its ideal interface, calculated in r²SCAN+rVV10", "check_against_measurements": "The interface capacitance from this method failed its check against measurements, so it is only an ideal, abrupt interface's and shouldn't be taken for a real device's. On six measured capacitors it did worse than guessing, being about 60 m²/F too low for two of amorphous Al₂O₃, for which sapphire stood in, and from 7 too low to 9 too high for the others. The permittivities were far better than guessing, but also missed the bars that were set beforehand: the static one through a few crystals with soft modes, and the electronic one narrowly.", "cell": {"method": "Both lattices are from r²SCAN+rVV10 in VASP, and the electrode is strained to fit the film. This is the pair's smallest fit, whose faces needn't be those that would grow. The learned potential PET-MAD, with D3's dispersion, relaxed 32 placings and chose the endings and how the two lie. r²SCAN+rVV10 in our DFT code then relaxed the stack to 0.01 eV/Å, within any symmetry that it nearly had, and with the electrode's last 3 Å held where that potential left it. The DFT runs have no spin. It wasn't searched for unstable modes, and nothing tests whether the two would react.", "film": {"bulk_lattice_lengths_A": [3.902, 3.902, 3.902], "atoms": 80, "thickness_between_outer_atoms_A": 21.7, "plane_at_the_interface_before_relaxing": "2 O"}, "electrode": {"bulk_lattice_lengths_A": [2.905, 2.905, 2.833], "atoms": 48, "thickness_between_outer_atoms_A": 9.8, "plane_at_the_interface_before_relaxing": "4 C and 4 W", "strain_in_the_plane": "+1.8% and −3.9%"}, "shortest_distance_across": "1.91 Å, from the electrode's W to the film's O"}, "warnings": ["Some of these results are doubtful; see the notes after them."], "with_frozen_ions": {"method": "r²SCAN+rVV10, with electrons and then holes drawn in by a charged sheet over the film. The ions are frozen.", "program": "our DFT code", "no_value": "The gate changed the filling of the film's own levels by more than our limit, which is 2% of the added carriers, with both electrons and holes. That says nothing of a real stack's leakage, since this functional's gaps are too narrow and the levels may belong to the film's cut faces."}, "bulk_crystal": {"method": "The dielectric response of the film's bulk crystal in r²SCAN+rVV10, along the film's normal, at 0 K and in a fixed cell", "program": "our DFT code", "known_error": "Against measurements, the electronic value was 5% too high on average (41 crystals). The static one was a median of 5% off (43), but up to 60% too high where a mode is soft, and over three times too high in rutile.", "why_null": "The crystal has an unstable mode at 0 K, and so no static permittivity.", "pressure_at_this_lattice_GPa": -0.8, "static_permittivity": null, "electronic_permittivity": 5.65}, "structure": {"about": "As relaxed above. The first 80 atoms are the film's.", "cell_in_the_plane_A": [[3.902, 0.0], [0.0, 11.036]], "symbols": "O Sr Ti O O O Sr Ti O O O Sr Ti O O O Sr Ti O O O Sr Ti O O O Sr Ti O O O Sr Ti O O O Sr Ti O O O Sr Ti O O O Sr Ti O O O Sr Ti O O O Sr Ti O O O Sr Ti O O O Sr Ti O O O Sr Ti O O O Sr Ti O O C W C W C W C W C W C W C W C W C W C W C W C W C W C W C W C W C W C W C W C W C W C W C W C W", "positions_A": "1.94 1.56 38.90; -0.01 2.73 37.87; 1.94 0.16 37.85; -0.01 10.79 37.96; 1.94 3.84 36.66; 1.94 1.09 36.29; -0.01 -0.05 35.07; 1.95 2.77 35.14; 3.90 2.65 35.12; 1.94 1.39 33.62; 1.94 4.15 33.85; -0.01 2.72 32.37; 1.95 -0.02 32.36; -0.01 -0.10 32.35; 1.94 3.98 31.05; 1.94 1.21 30.88; -0.01 -0.07 29.62; 1.95 2.70 29.63; -0.01 2.68 29.58; 1.95 1.38 28.12; 1.94 4.13 28.27; -0.01 2.70 26.88; 1.94 -0.06 26.88; -0.01 -0.08 26.81; 1.95 4.00 25.50; 1.95 1.22 25.34; -0.01 -0.08 24.14; 1.95 2.68 24.13; 0.00 2.68 24.06; 1.96 1.42 22.54; 1.94 4.13 22.75; 0.01 2.71 21.43; 1.95 -0.06 21.37; 0.00 0.02 21.24; 2.04 3.81 19.95; 1.93 1.22 19.52; 0.02 10.85 18.69; 1.99 2.74 18.44; 3.90 2.49 17.89; 1.65 4.49 17.56; 1.94 7.08 38.90; -0.01 8.25 37.87; 1.94 5.68 37.85; -0.01 5.28 37.96; 1.94 9.36 36.66; 1.94 6.61 36.29; -0.01 5.47 35.07; 1.95 8.29 35.14; 3.89 8.17 35.12; 1.94 6.91 33.62; 1.94 9.67 33.85; -0.01 8.24 32.37; 1.95 5.50 32.36; -0.01 5.42 32.35; 1.94 9.50 31.05; 1.94 6.73 30.88; -0.01 5.45 29.62; 1.94 8.22 29.63; -0.01 8.20 29.59; 1.95 6.89 28.13; 1.95 9.64 28.26; -0.01 8.21 26.89; 1.94 5.45 26.89; -0.01 5.45 26.82; 1.94 9.52 25.48; 1.94 6.76 25.36; -0.01 5.42 24.15; 1.94 8.20 24.15; -0.01 8.21 24.03; 1.95 6.88 22.58; 1.95 9.68 22.70; 3.88 8.21 21.40; 1.92 5.44 21.39; -0.01 5.38 21.27; 1.97 9.59 19.96; 1.91 6.69 19.84; 3.71 5.57 18.65; 1.85 8.20 18.69; 0.01 8.13 18.75; 2.20 9.37 17.16; 2.88 7.43 6.00; 0.99 6.59 6.29; 1.00 8.19 7.86; 2.94 7.39 8.16; 2.97 8.96 9.74; 1.03 8.15 10.06; 0.09 6.96 11.64; 3.00 8.92 11.94; 2.08 7.73 13.52; 0.14 6.94 13.85; 0.15 8.51 15.34; 3.01 10.45 15.63; 1.91 4.67 6.00; 0.02 3.83 6.29; 0.02 5.43 7.86; 1.97 4.63 8.16; 2.00 6.20 9.75; 0.06 5.39 10.07; 3.02 4.20 11.67; 2.05 6.15 11.96; 1.13 4.97 13.55; 3.08 4.17 13.92; 3.18 5.79 15.46; 2.12 7.74 15.71; 0.93 1.91 6.00; 2.94 1.07 6.29; 2.95 2.67 7.86; 0.99 1.87 8.16; 1.02 3.45 9.76; 2.99 2.64 10.08; 2.03 1.46 11.65; 1.07 3.41 11.98; 0.11 2.21 13.56; 2.06 1.42 13.86; 2.09 2.91 15.45; 1.26 5.02 15.77; 3.86 10.18 6.00; 1.97 9.35 6.29; 1.97 10.95 7.86; 0.02 10.15 8.16; 0.04 0.69 9.75; 2.01 10.91 10.07; 1.05 9.72 11.62; 0.08 0.65 11.95; 3.02 10.49 13.50; 1.06 9.69 13.82; 1.04 0.22 15.39; 0.11 2.07 15.80"}, "notes_on_the_results": {"warnings": ["In the film's middle, bonds have changed by 0.06 Å rms and the spacing by −0.0%. So it is no longer quite the named crystal."]}, "run_times": ["structure search with the learned potential PET-MAD and D3 (128 atoms): 208 s on 16 vCPUs (Intel Xeon).", "r²SCAN+rVV10 relaxation of the stack in our DFT code (128 atoms): 774 s on 16 vCPUs (AMD EPYC).", "r²SCAN+rVV10 gating of the stack with frozen ions in our DFT code, 2 runs (128 atoms): 880 to 960 s each on 16 vCPUs (AMD EPYC).", "r²SCAN+rVV10 dielectric response of the bulk crystal in our DFT code (5 atoms): 20 s on 16 vCPUs (AMD EPYC)."]}